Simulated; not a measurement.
{"formula": "La2NiIrB2N2", "space_group": "P-4m2", "property": "electric field gradients and quadrupole couplings", "method": {"name": "r²SCAN", "program": "our DFT code", "known_error": "These runs use's own PAW data, which differ from the ground state's."}, "notes": ["The gradients are for atoms at rest. Vzz is the tensor's principal value of largest size. A coupling is the size of eQVzz/h, for the isotope's tabulated quadrupole moment Q (Stone, IAEA, INDC(NDS)-0833, 2021).", "Spin–orbit coupling is left out, which can move the gradients at and beside Ir. In our tests it moved some heavy elements' by next to nothing, and Bi's in Bi₂Se₃ by over half."], "caution": "Some of these results are doubtful; see the notes after them.", "structure": {"cell": {"a": 3.752, "c": 7.679}, "sites": [["La", "2g", 0, 0.5, 0.3293], ["Ni", "1a", 0, 0, 0], ["Ir", "1b", 0.5, 0.5, 0], ["B", "2g", 0, 0.5, 0.8538], ["N", "2g", 0, 0.5, 0.6612]], "relaxed_in": "r²SCAN", "starting_structure": "a calculated one from the Open Quantum Materials Database"}, "values": {"sites": {"La": {"Vzz_1e21_V_per_m2": -1.99, "asymmetry": 0.91, "isotope": "139La", "quadrupole_coupling_size_MHz": 9.89, "highest_NQR_line_MHz": 1.93}, "Ni": {"Vzz_1e21_V_per_m2": 3.24, "asymmetry": 0.0, "isotope": "61Ni", "quadrupole_coupling_size_MHz": 12.7, "highest_NQR_line_MHz": 6.34}, "Ir": {"Vzz_1e21_V_per_m2": 35.9, "asymmetry": 0.0, "Vzz_axis": "along c", "isotope": "191Ir", "quadrupole_coupling_size_MHz": 709, "highest_NQR_line_MHz": 354}, "B": {"Vzz_1e21_V_per_m2": -1.22, "asymmetry": 0.43, "isotope": "11B", "quadrupole_coupling_size_MHz": 1.2, "highest_NQR_line_MHz": 0.619}, "N": {"Vzz_1e21_V_per_m2": -0.42, "asymmetry": 0.46, "isotope": "14N", "quadrupole_coupling_size_MHz": 0.207, "highest_NQR_line_MHz": 0.179}}}, "ground_state": {"method": "r²SCAN", "program": "our DFT code", "energy_above_hull_meV_per_atom": 0, "magnetic_order": "none"}, "notes_on_the_results": {"notes": ["By Löwdin's projections in our DFT code, Ir's d orbitals hold 7.88 electrons, and dxy + dx²−y² − (dxz + dyz)/2 − dz² is −0.21, with z along the axis of Vzz. These counts move charge from anions to cations, so they compare only between sites with like neighbours, and to about 0.03 electron. A positive imbalance makes Vzz more positive, but uneven p orbitals, which aren't counted, often outweigh it.", "The gradient at Ir is less sure than the known error says.", "The gradient at Ni is less sure than the known error says. In our repeats of gradients over 0.3 × 10²¹ V/m² that passed our other checks, our DFT code's and VASP's sizes differed by over a quarter at 17 of 48 sites of Ni, against 4% of the sites of most other elements.", "At La, Ni, B and N, a coarser mesh of k-points may change the gradient by up to a quarter, or by 0.04 × 10²¹ V/m² where it is small.", "Where the asymmetry is near 1, Vzz's sign and axis say little."]}, "run_times": {"this_property": ["Our DFT code, r²SCAN single point with electric field gradients (8 atoms, 3,584 k-points): 60 s on 4 vCPUs (Intel Xeon).", "Our DFT code, r²SCAN single point with electric field gradients on a coarser k-mesh as a check (8 atoms, 1,690 k-points): 29 s on 4 vCPUs (Intel Xeon).", "Our DFT code, r²SCAN single point (8 atoms, 784 k-points): 23 s on 4 vCPUs (AMD EPYC).", "Together these used 7.5 vCPU-minutes."]}}